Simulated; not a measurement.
{"fragment": "HCOO", "formula": "CHO2", "covered_by": "(Cp)*, 3 in the cell, or 1.9 a nm²", "abbreviations": {"Cp": "cyclopentadienyl, C5H5"}, "face": "Ru(0001)", "about": "Part of a network of reactions for the thermal atomic layer deposition of Ru on itself. The slab was cut from the crystal at rev-vdW-DF2's lattice (a = 2.711, c = 4.276 Å), and is 6.4 Å thick, with its lowest 50% of atoms held. In rev-vdW-DF2's tests of this slab with Cl, CO and an adatom, a finer k-mesh than the energies' moved an energy of adsorption by up to 0.01 eV (0.5%), a wider cell (where the site was the same) by 0.01 eV (0.6%), and more held layers by 0.07 eV (3.3%), where the percentages are of those energies' mean size.", "method": "Plane-wave PAW DFT in our DFT code. rev-vdW-DF2 made the structures and vibrations, from starts that learned potentials proposed, and r²SCAN+rVV10, optB88-vdW and RPBE are single points on those structures. optB88-vdW is close kin to rev-vdW-DF2, so their agreement shows little. RPBE has no dispersion, so it binds large fragments too weakly, to the slab and to each other. A star marks what is adsorbed. Energies are electronic, with no zero-point energy unless they say so. PET-MAD ran with D3 dispersion. The slab is Ru100, with its lowest 50 atoms held, in a cell of 1.59 nm² by 22.5 Å, with a dipole correction. Its k-mesh is 2×2 shifted for structures and 3×3 shifted for energies, which are extrapolated from a Gaussian smearing of 0.2 eV. Each energy had a search for lower electronic states. rev-vdW-DF2's also tested for a magnet, and the other methods have spin only where it found one. In a bond or a structure the slab's atoms are marked (s) and the layer's (l), and z is from the slab's highest atom under the layer alone. Atoms count as bonded within 1.22 times the sum of their covalent radii plus 0.1 Å, and hollows of different stacking aren't told apart. Wavenumbers are with the slab held still, so by the reduced mass the stretch of a bond to one of its atoms is too low, by up to about half where that atom is much the lighter. The layer is held still too, so the stretch of a heavy atom's bond to one of its light atoms can be several times too low. The layer's copies are spectators, and whatever the equation names is added to them. Every structure has that same count, which stay whole on the slab but are arranged anew, and its energy is taken against the layer alone, as its own search arranged it, which needn't be the lowest way. What is added can squeeze the spectators into the rest of a small cell, which can cost more than on a wide face at this coverage. Only a metal atom that is added, bare or in a complex, may bond to spectators, and not if one of its ligands is their like. Any other bond to one counts as another species, and so as another step. Whether such a layer would form, or last at a process's temperature, isn't tested here.", "the_layer_alone_in_rev-vdW-DF2": {"copies_by_their_bonds": {"C to 1 Ru (×5)": 3}}, "known_errors": ["Against 9 binding energies of H, O and small molecules on Ru, Rh and Ir, derived from measurements, the mean absolute error was 0.33 eV (29% of the mean size) in rev-vdW-DF2, 0.49 (43%) in r²SCAN+rVV10, 0.33 (29%) in optB88-vdW and 0.29 (25%) in RPBE. In rev-vdW-DF2, all of them were too strong. RPBE's error is mostly that of NH₃ and two alkanes, which it binds too weakly or not at all. In rev-vdW-DF2, 7 differences between them of over 0.2 eV (0.61 on average) were 25% off, and 100% had the right sign. So rev-vdW-DF2 missed our pass mark (0.2 eV and 25%, with differences under 50% off and 85% right in sign). Trends between faces are barely tested. No measured case had a halogen, a precursor or a large ligand, or was on Mo or a compound.", "That check is of clean faces. Among spectators only two values were checked, water's binding among O on Ru and CO's barrier to burning among O on Rh (with 0.44 of a layer, against the measured 0.5), and the mean absolute error was 0.18 eV (20% of the mean size) in rev-vdW-DF2, 0.33 (37%) in r²SCAN+rVV10, 0.18 (21%) in optB88-vdW and 0.27 (30%) in RPBE. These are too few for a pass.", "A lower arrangement may exist. A fragment that is no step's reactant has seldom had such a start.", "Of 161 random states and tops on covered faces, a search twice as long from another seed found one lower by over 0.1 eV for 29 (18%), by 1.12 eV at most, and only a higher one for 25. It found one for 1 of the 2 that had none.", "In 14 random cases with no spin in the narrower cells, VASP's r²SCAN+rVV10 gave the saddles' heights over their two ends within 0.008 eV of this program's on average (1.0% of their mean size), and 0.04 eV at worst."], "search": "The learned potential PET-MAD relaxed 73 starts, and then 32 changes to the lowest. Some were set aside, as it bonded to a spectator (3 starts). Another learned potential relaxed the lowest again. DFT relaxed 4 of the proposed structures.", "reaction": "2 H2O(g) + CH4(g) → HCOO* + 3.5 H2(g)", "its_energy_eV": {"covered": {"rev-vdW-DF2": 0.44, "r²SCAN+rVV10": 0.46, "optB88-vdW": 0.29, "RPBE": 1.53, "range": "1.24 eV, 182% of their mean size (0.17 eV without RPBE)", "signs": "agree"}, "clean": {"rev-vdW-DF2": 0.67, "r²SCAN+rVV10": 0.73, "optB88-vdW": 0.54, "RPBE": 1.57}}, "rise_from_the_clean_face_eV": {"rev-vdW-DF2": -0.24, "r²SCAN+rVV10": -0.27, "optB88-vdW": -0.25, "RPBE": -0.04, "range": "0.23 eV, 115% of their mean size (0.03 eV without RPBE)", "signs": "agree"}, "in_rev-vdW-DF2": {"bonded": "O to 1 Ru (×2)", "bonded_on_the_clean_face": "O to 1 Ru (×2)", "bonds_to_the_slab_Å": {"O1–Ru(s)": [2.13], "O4–Ru(s)": [2.15]}, "own_bonds_Å": {"O1–C2": 1.27, "C2–H3": 1.11, "C2–O4": 1.26}, "bader_charge_e": -0.65, "bader_charges_e": {"O1": -1.13, "C2": 1.56, "H3": 0.06, "O4": -1.14}, "work_function_eV": {"the_layer_alone": 3.97, "with_it": 3.88}, "wavenumbers_cm-1": "97 145 148 291 315 329 745 949 1297 1326 1506 2921", "to_the_nearest_spectators_Å": ["O4–H(l) 2.29", "O1–H(l) 2.61", "O1–H(l) 2.65"], "structure_Å": "O1 0.00 0.00 2.06; C2 0.54 1.00 2.63; H3 0.53 1.00 3.74; O4 1.09 1.99 2.07; Ru(s) -0.11 -0.14 -0.06; Ru(s) 1.24 2.17 -0.06; H(l) 2.26 3.91 2.50; H(l) -2.45 -0.77 2.54; H(l) 1.87 -1.82 2.51"}, "notes": ["Some of the clean face's values are from a cell of another width."], "run_times": ["a search for a fragment's layers with the learned potential PET-MAD (180 atoms): 3,117 s on 16 vCPUs (AMD EPYC).", "anneals by molecular dynamics, and relaxations with a learned potential, and not DFT (130 atoms): 112 s on one shared H100.", "relaxations with a learned potential, and not DFT, 2 runs (130 to 134 atoms): 1 to 3 s each on one shared H100.", "rev-vdW-DF2 relaxation of a slab in our DFT code, 8 runs (130 to 134 atoms): 353 to 1,820 s each on 16 vCPUs (AMD EPYC, Intel Xeon).", "rev-vdW-DF2 single point on a slab in our DFT code, with a search for lower electronic states, 4 runs (130 to 134 atoms): 76 to 1,544 s each on 16 vCPUs (AMD EPYC, Intel Xeon).", "a search for a fragment's poses with the learned potential PET-MAD (104 atoms): 648 s on 16 vCPUs (AMD EPYC).", "a search for a fragment's poses among spectators with the learned potential PET-MAD (134 atoms): 1,251 s on 16 vCPUs (Intel Xeon).", "r²SCAN+rVV10 single point on a slab in our DFT code, with a search for lower electronic states, 2 runs (130 to 134 atoms): 363 to 433 s each on 16 vCPUs (AMD EPYC).", "optB88-vdW single point on a slab in our DFT code, with a search for lower electronic states, 2 runs (130 to 134 atoms): 132 to 196 s each on 16 vCPUs (AMD EPYC, Intel Xeon).", "RPBE single point on a slab in our DFT code, with a search for lower electronic states, 2 runs (130 to 134 atoms): 126 s each on 16 vCPUs (AMD EPYC).", "rev-vdW-DF2 force constants of an adsorbate by finite differences in our DFT code (134 atoms): 757 s on 16 vCPUs (AMD EPYC)."]}